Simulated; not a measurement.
{"formula": "Ag7Hf6F31", "space_group": "R-3", "property": "electric field gradients and quadrupole couplings", "method": {"name": "r²SCAN", "program": "dft", "known_error": "In our tests on 74 crystals, 83 quadrupole couplings of various elements lay typically 10% from the measured ones, and within 25% four times in five, though small ones can be far off."}, "notes": ["The gradients are for atoms at rest. Vzz is the tensor's principal value of largest size. A coupling is the size of eQVzz/h, for the isotope's tabulated quadrupole moment Q (Stone, IAEA, INDC(NDS)-0833, 2021). A site's number counts its element's sites in the structure's order.", "Spin–orbit coupling is left out, which can move the gradients at and beside Hf. In our tests it moved some heavy elements' by next to nothing, and Bi's in Bi₂Se₃ by over half.", "The remaining notes are on the crystal's structure and ground state.", "r²SCAN puts Cu's and Ag's filled d levels too high, so such a compound's gap is typically 1 to 2 eV too narrow, and can close."], "caution": "Some of these results are doubtful; see the notes after them.", "values": {"sites": {"Ag1": {"Vzz_1e21_V_per_m2": 3.38, "asymmetry": 0.0}, "Ag2": {"Vzz_1e21_V_per_m2": 2.95, "asymmetry": 0.94}, "Hf": {"Vzz_1e21_V_per_m2": 20.1, "asymmetry": 0.13, "Vzz_axis": "at 68° to its shortest bond (to F)", "isotope": "177Hf", "quadrupole_coupling_size_MHz": 1634, "highest_NQR_line_MHz": 350}, "F1": {"Vzz_1e21_V_per_m2": -0.29, "asymmetry": 0.0}, "F2": {"Vzz_1e21_V_per_m2": 5.88, "asymmetry": 0.68}, "F3": {"Vzz_1e21_V_per_m2": 9.46, "asymmetry": 0.3}, "F4": {"Vzz_1e21_V_per_m2": 5.61, "asymmetry": 0.36}, "F5": {"Vzz_1e21_V_per_m2": 9.41, "asymmetry": 0.21}, "F6": {"Vzz_1e21_V_per_m2": 6.23, "asymmetry": 0.32}}}, "structure": {"cell": {"a": 13.888, "c": 9.76}, "sites": [["Ag", "3a", 0, 0, 0], ["Ag", "18f", 0.0299, 0.4462, 0.656], ["Hf", "18f", 0.0545, 0.8664, 0.3303], ["F", "3b", 0, 0, 0.5], ["F", "18f", 0.0229, 0.448, 0.9266], ["F", "18f", 0.0364, 0.9113, 0.7151], ["F", "18f", 0.0417, 0.4289, 0.4022], ["F", "18f", 0.0475, 0.2099, 0.4976], ["F", "18f", 0.0547, 0.876, 0.1197]], "relaxed_in": "r²SCAN", "starting_structure": "a calculated one from the Materials Cloud three-dimensional crystals database, as copied in the data set Massive Atomic Diversity"}, "ground_state": {"method": "r²SCAN", "program": "dft", "energy_above_hull_meV_per_atom": 0, "magnetic_order": "none"}, "notes_on_the_results": {"notes": ["Among the atoms of Hf, Vzz lies along 3 different directions.", "Where the asymmetry is near 1, Vzz's sign and axis say little."]}, "run_times": {"this_property": ["r²SCAN single point with electric field gradients (44 atoms, 100 k-points): 26 s on 16 vCPUs (AMD EPYC)."]}}